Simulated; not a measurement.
{"formula": "Ca3TiTa3N8", "space_group": "R-3m", "property": "orbital make-up of the electronic states", "method": {"name": "r²SCAN, with Löwdin's projections of the states", "program": "our DFT code", "known_error": "In our tests on 61 crystals, our DFT code and VASP agreed within 0.05 eV on a centre and 1 point on a share nine times in ten, but another choice of orbitals often changes a share by 10 to 60% of itself, and typically moves a centre by 0.1 eV, or by 0.3 for an early metal's d and 0.7 for a metal's p."}, "notes": ["Our DFT code projects the states on free atoms' orbitals, made orthogonal by Löwdin's method, and our own script averages over energy, so counts and shares are approximate.", "A shell's centre is the mean energy of the middle 80% of its filled states, over all its element's atoms, and its marks are the means around their 10% and 90% points. Its count includes its share of the bonds, so a formally empty shell has one too.", "What a shell has below the lowest energy that is counted, as in the 2s bands of N, O and F, is left out, so its count can be short.", "Energies are from the Fermi level, and states are counted down to −12 eV. A shell may have gaps between its marks, so its centre is a mean and needn't be a level. Weight in a distant band can pull a mark far out, and the centre too.", "Densities of states are of both spins, and are converged to about 5%, except beside narrow peaks and in dips. Those at the Fermi level are averaged over about 0.1 eV, so beside a steep edge they take in its tail.", "The rest of the states lies in shells that aren't named, such as most elements' outer s, or in no orbital, as between the atoms. Most metals' empty p shells aren't projected on, so their neighbours' counts and shares take in part of that weight.", "The empty d shell of Ca is projected on for the shares, and not for the counts.", "The d shell of Ca is wide enough to take in part of the neighbours' states, so its weight at the Fermi level can be too high.", "These states are calculated without spin–orbit coupling, which would split Ta 5d."], "structure": {"cell": {"a": 6.22, "c": 16.745}, "sites": [["Ca", "9d", 0.5, 0, 0.5], ["Ti", "3a", 0, 0, 0], ["Ta", "9e", 0.5, 0, 0], ["N", "6c", 0, 0, 0.2622], ["N", "18h", 0.1657, 0.8343, 0.0657]], "relaxed_in": "r²SCAN", "starting_structure": "a calculated one from the Alexandria database"}, "values": {"filled_shells": {"Ti 3d": {"electrons_per_atom": 2.2, "centre_eV": -4.25, "lower_mark_eV": -5.9, "upper_mark_eV": -2.4}, "Ta 5d": {"electrons_per_atom": 2.7, "centre_eV": -5.03, "lower_mark_eV": -6.5, "upper_mark_eV": -2.3}, "N 2p": {"electrons_per_atom": 4.3, "centre_eV": -4.15, "lower_mark_eV": -6.1, "upper_mark_eV": -2.2}}, "states_at_the_fermi_level_per_eV_per_atom": 0.15, "mean_states_per_eV_per_atom_in_ranges_from_the_fermi_level": {"−1.5 to 0 eV": 0.047, "−0.3 to 0 eV": 0.13, "0 to 0.3 eV": 0.18, "0 to 1.5 eV": 0.35}, "shares_at_the_fermi_level_percent": {"Ta 5d": 46, "Ca 3d": 20, "N 2p": 20, "Ti 3d": 9, "the rest": 5}, "states_at_the_fermi_level_per_eV_per_atom_of_its_element": {"Ca 3d": 0.15, "Ti 3d": 0.19, "Ta 5d": 0.35, "N 2p": 0.058}}, "ground_state": {"method": "r²SCAN", "program": "our DFT code", "energy_above_hull_meV_per_atom": 41, "magnetic_order": "none"}, "notes_on_the_results": {"notes": ["Within 1.5 eV of the Fermi level the density of states, per eV and atom and averaged over about 0.1 eV, is highest (0.65) at +1.00 eV. Unaveraged, it is under 0.002, as in a gap or a very light band, from about −1.33 to −1.08 eV."]}, "run_times": {"this_property": ["Our DFT code, r²SCAN single point with density of states, 2 runs (15 atoms, 7×7×7 k-mesh, 13×13×13 k-mesh for the density of states): 22 to 24 s each on 16 vCPUs (AMD EPYC).", "Of these, the runs added for the analysis of the shells (methods run: r²SCAN) used 6.4 vCPU-minutes.", "Of these, the runs added for the analysis of the Fermi level (methods run: r²SCAN) used 5.9 vCPU-minutes.", "A calculation may also rest on runs that weren't added for it."]}}